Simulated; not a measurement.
{"material": "R-3m PdCoO₂(01-12) on P4/mmm Sr₂Nb₅O₉(001)", "family": "joints between two conductors", "design": {"substrate": "Sr2Nb5O9", "film": "PdCoO2", "fit": 1}, "method": "One abrupt interface between two stoichiometric slabs in vacuum, at 0 K, with the film strained to the substrate. Indices are on the axes of each space group's standard setting. Each crystal was relaxed beforehand in r²SCAN+rVV10 in VASP. The learned potential PET-MAD ranked its faces and endings, and with D3 chose the arrangement, and but for magnetic metals and some other magnets set the film's thinning and inner displacements and each slab's far face, which DFT holds as they are. r²SCAN+rVV10 in our DFT code (PAW, 480 eV, dipole correction) relaxed up to 6 Å on each side of the interface, and the same atoms of each slab alone, for up to three pairs of endings. The values are those of the pair with the highest work of separation less the cost of its two cuts, which is the potential's less what the bare slabs gain in DFT.", "check_against_measurements": {"summary": "The works were compared with published values for 30 pairs. The 6 pairs of solid elements, whose values rest on estimated surface energies, were 0.27 J/m² off (root mean square), but the 24 of a metal on a carbide, nitride or boride, mostly measured as liquid drops and then raised by 28% (the median by which the solid metals' calculated surface energies exceed their liquids' measured surface tensions), were 1.3 J/m² too high on average, and their differences hardly beat predicting none (1.15 against 1.26 J/m²). The work functions of 41 faces, nearly all of elements, were 0.31 eV off, and 0.11 eV too low on average. Works between other compounds, and the distance, are unchecked. About a fifth of the library was added after this comparison: most of its magnets, ordered alloys and semimetals, every crystal of over 24 atoms, and those with Pr, Nd or a noble gas.", "properties": {"work of separation": {"bar": "missed, with an error in a change of 1.18 J/m², against a bar of 0.45 and 1.44 for predicting no change", "least_change_taken_as_resolved": "1.45 J/m²"}, "contact potential": {"bar": "missed, with an error in a change of 0.41 eV, against a bar of 0.30 and 0.82 for predicting no change", "least_change_taken_as_resolved": "0.45 eV"}}}, "warnings": ["Nothing tests how far the two crystals would react in time, or whether this interface could be grown. Other faces, endings or oxygen contents can give very different values."], "substrate": {"formula": "Sr2Nb5O9", "space_group": "P4/mmm", "lattice_lengths_A": [4.14, 4.14, 12.001], "face": "(001)", "cells_in_the_ending": 1, "outer_planes_before_relaxing": "NbO₂, Nb₂O at 2.1 Å", "on_the_relaxed_bare_face": "each element's outermost atom lies at a depth of 0.0 Å for O, 0.1 Å for Nb and 5.9 Å for Sr", "bare_work_function_eV": 2.93}, "film": {"formula": "PdCoO2", "space_group": "R-3m", "lattice_lengths_A": [2.817, 2.817, 17.74], "face": "(01-12)", "cells_in_the_ending": 1, "outer_planes_before_relaxing": "O, PdCo at 0.5 Å, O at 1.1 Å, O at 2.4 Å", "on_the_relaxed_bare_face": "each element's outermost atom lies at a depth of 0.0 Å for O, 0.6 Å for Co and 0.6 Å for Pd", "note": "The lattice lengths are the unstrained crystal's, and the bare levels the strained film's.", "bare_work_function_eV": 5.15}, "fit": "2 cells of PdCoO₂(01-12) on 2 of Sr₂Nb₅O₉(001), with [01-1-1] along [110], in 34.3 Å² and 72 atoms; the film is strained by +3.9% and −4.5% in the plane and +1.0% along its normal", "values": {"work_of_separation_J_per_m2": 1.71, "shortest_distance_across_A": 2.04, "contact_potential_eV": 2.22}, "standard_errors": {"work_of_separation_J_per_m2": 0.02, "contact_potential_eV": 0.97, "shortest_distance_across_A": 0.24}, "definitions": {"work_of_separation_J_per_m2": "The energy to part the interface into two relaxed slabs, with the film still strained.", "shortest_distance_across_A": "The shortest distance between an atom of the substrate and one of the film.", "contact_potential_eV": "The film's work function less the substrate's, on the bare faces that join.", "standard_errors": "Rough allowances for tied endings, a field in a slab, charge in r²SCAN's bands or a semimetal's gap on the k-mesh. They aren't statistical, and leave out the method's own error."}, "search": ["the learned potential PET-MAD, with D3's dispersion, relaxed 32 placings of 2 pairs of endings, and has a work of separation of 1.86 J/m² for this one", "Sr₂Nb₅O₉ ends, before relaxing and in one cell of its face, in NbO₂, Nb₂O at 2.1 Å", "PdCoO₂ ends, before relaxing and in one cell of its face, in O, PdCo at 0.5 Å, O at 1.1 Å, O at 2.4 Å"], "other_endings": ["in the same DFT with Sr₂Nb₅O₉ ending in SrO, NbO₂ at 2.0 Å, which ranks 0.03 J/m² behind: contact potential +4.17 eV and work of separation 1.67 J/m², with a bare work function of 0.98 eV for Sr₂Nb₅O₉ and O–Sr nearest across (its joined cell's furthest atom, of O, moved 0.48 Å)", "another pair of endings ties with the first, in this ranking or in the potential's alone, so its values could have come first"], "bonding": "shortest distance across 2.04 Å (O–Nb, the film's atom first); contacts within 1.17 times their covalent radii and 0.7 Å of both atoms' shortest: O–Nb 5.8 per nm² at 2.04 Å, Co–Nb 5.8 per nm² at 2.51–2.98 Å, Pd–Nb 5.8 per nm² at 3.23 Å", "structure": {"cell_A": [[4.14, 4.14, 0.0], [-4.14, 4.14, 0.0], [0.0, 0.0, 36.0]], "symbols": "Sr O Nb O O O Sr O O Nb Nb Nb O Nb O O Sr O Nb O O O Sr O O Nb Nb Nb O Nb O O O Co Pd O O Co Pd O O Co Pd O O Co Pd O O Co Pd O O Co Pd O O Co Pd O O Co Pd O O Co Pd O O Co Pd O", "substrate_atoms": 32, "positions_from_the_learned_potential_A": [[-4.12, 4.14, 6.88], [2.05, 2.05, 6.54], [-2.07, 6.21, 8.49], [-0.0, 2.07, 8.49], [-2.06, 4.14, 8.49], [2.06, 2.06, 10.44], [-4.14, 4.14, 10.67], [-0.01, 2.07, 12.37], [-2.07, 4.13, 12.36], [-2.07, 6.21, 12.57], [0.07, 2.06, 14.56], [-2.07, 4.21, 14.56], [-0.01, 8.27, 14.51], [-2.09, 6.19, 16.64], [-0.05, 2.08, 16.53], [-2.06, 4.09, 16.53], [0.02, 4.14, 6.88], [2.05, 6.19, 6.54], [2.07, 6.21, 8.49], [-0.0, 6.21, 8.49], [2.08, 4.14, 8.49], [2.06, 6.2, 10.44], [0.01, 4.14, 10.67], [0.0, 6.21, 12.4], [2.07, 4.14, 12.4], [2.07, 6.21, 12.55], [-0.08, 6.2, 14.61], [2.06, 4.06, 14.61], [-0.01, 4.13, 14.48], [-2.07, 2.07, 17.14], [0.01, 6.16, 16.61], [2.02, 4.15, 16.61], [-1.81, 4.4, 29.46], [-2.16, 6.12, 28.87], [1.03, 7.24, 28.81], [-0.32, 5.88, 28.35], [-2.47, 5.81, 27.08], [-0.69, 5.52, 26.53], [-3.79, 4.48, 26.5], [-0.98, 7.3, 25.95], [-1.08, 5.13, 24.71], [-1.37, 6.91, 24.15], [-2.4, 3.8, 24.15], [0.41, 6.62, 23.57], [-1.76, 6.52, 22.35], [0.02, 6.24, 21.77], [-3.08, 5.19, 21.78], [-0.26, 8.02, 21.18], [-0.37, 5.87, 19.95], [-0.65, 7.63, 19.32], [-1.69, 4.54, 19.38], [-2.96, 3.11, 18.71], [0.26, 2.33, 29.46], [-0.09, 4.05, 28.87], [3.1, 5.17, 28.81], [1.75, 3.81, 28.35], [-0.4, 3.74, 27.08], [1.38, 3.45, 26.53], [-1.72, 2.41, 26.5], [1.09, 5.23, 25.95], [0.99, 3.06, 24.71], [0.7, 4.84, 24.15], [-0.33, 1.73, 24.15], [2.49, 4.55, 23.58], [0.32, 4.45, 22.35], [2.1, 4.16, 21.77], [-1.01, 3.12, 21.81], [1.8, 5.94, 21.26], [1.74, 3.77, 19.96], [1.41, 5.55, 19.44], [0.4, 2.45, 19.38], [-1.03, 1.18, 18.71]], "relaxed_positions_A": [[-4.12, 4.14, 6.88], [2.05, 2.05, 6.54], [-2.07, 6.21, 8.49], [-0.0, 2.07, 8.49], [-2.06, 4.14, 8.49], [2.06, 2.06, 10.44], [-4.14, 4.14, 10.67], [-0.01, 2.06, 12.36], [-2.08, 4.13, 12.36], [-2.08, 6.2, 12.56], [0.02, 2.07, 14.56], [-2.07, 4.16, 14.56], [-0.0, 8.28, 14.53], [-2.05, 6.23, 16.75], [-0.03, 2.09, 16.54], [-2.05, 4.11, 16.54], [0.02, 4.14, 6.88], [2.05, 6.19, 6.54], [2.07, 6.21, 8.49], [-0.0, 6.21, 8.49], [2.08, 4.14, 8.49], [2.06, 6.2, 10.44], [0.01, 4.14, 10.67], [-0.0, 6.2, 12.37], [2.06, 4.14, 12.37], [2.07, 6.21, 12.56], [-0.04, 6.21, 14.56], [2.07, 4.1, 14.56], [-0.0, 4.14, 14.49], [-2.07, 2.07, 17.16], [0.03, 6.13, 16.55], [1.99, 4.17, 16.55], [-1.96, 4.26, 29.41], [-2.3, 5.98, 28.82], [0.89, 7.1, 28.76], [-0.47, 5.74, 28.3], [-2.61, 5.67, 27.03], [-0.83, 5.38, 26.48], [-3.94, 4.34, 26.45], [-1.13, 7.16, 25.9], [-1.22, 4.99, 24.67], [-1.51, 6.77, 24.1], [-2.54, 3.66, 24.1], [0.27, 6.49, 23.53], [-1.9, 6.38, 22.3], [-0.12, 6.11, 21.72], [-3.23, 5.05, 21.74], [-0.4, 7.88, 21.13], [-0.55, 5.7, 19.92], [-0.86, 7.42, 19.21], [-1.85, 4.35, 19.37], [-3.13, 2.96, 18.66], [0.11, 2.19, 29.41], [-0.23, 3.91, 28.82], [2.96, 5.03, 28.76], [1.6, 3.67, 28.3], [-0.54, 3.6, 27.03], [1.24, 3.31, 26.48], [-1.87, 2.27, 26.45], [0.94, 5.09, 25.9], [0.85, 2.92, 24.67], [0.56, 4.7, 24.1], [-0.47, 1.59, 24.1], [2.35, 4.41, 23.53], [0.18, 4.32, 22.3], [1.97, 4.02, 21.72], [-1.16, 2.98, 21.76], [1.67, 5.81, 21.17], [1.56, 3.59, 19.92], [1.2, 5.34, 19.35], [0.21, 2.29, 19.37], [-1.18, 1.01, 18.66]], "largest_force_eV_per_A": 0.065}, "run_times": ["structure search with the learned potential PET-MAD and D3 (72 atoms): 155 s on 16 vCPUs (AMD EPYC).", "r²SCAN+rVV10 relaxation of a slab in our DFT code, 5 runs (32 to 72 atoms): 69 to 898 s each on 16 vCPUs (Intel Xeon).", "r²SCAN+rVV10 single point of a slab in our DFT code (72 atoms): 974 s on 16 vCPUs (Intel Xeon).", "r²SCAN+rVV10 single point of a slab in our DFT code, 4 runs (32 to 72 atoms): 40 to 162 s each on 16 vCPUs (Intel Xeon)."]}